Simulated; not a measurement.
{"formula": "Y3In5S12", "space_group": "P2_1/m", "property": "electric field gradients and quadrupole couplings", "method": {"name": "r²SCAN", "program": "dft", "known_error": "In our tests on 74 crystals, 83 quadrupole couplings of various elements lay typically 10% from the measured ones, and within 25% four times in five, though small ones can be far off."}, "notes": ["The gradients are for atoms at rest. Vzz is the tensor's principal value of largest size. A coupling is the size of eQVzz/h, for the isotope's tabulated quadrupole moment Q (Stone, IAEA, INDC(NDS)-0833, 2021). A site's number counts its element's sites in the structure's order.", "Spin–orbit coupling is left out, which can move the gradients at and beside In. In our tests it moved some heavy elements' by next to nothing, and Bi's in Bi₂Se₃ by over half.", "The remaining notes are on the crystal's structure and ground state.", "The gap in r²SCAN is typically 20 to 30% too narrow, by our tests."], "caution": "Some of these results are doubtful; see the notes after them.", "structure": {"cell": {"a": 10.954, "b": 3.889, "c": 21.321, "beta": 96.06}, "sites": [["Y", "2e", 0.0294, 0.25, 0.4119], ["Y", "2e", 0.7131, 0.25, 0.7149], ["Y", "2e", 0.9149, 0.25, 0.2352], ["In", "2e", 0.2396, 0.25, 0.9413], ["In", "2e", 0.3507, 0.25, 0.6666], ["In", "2e", 0.5446, 0.25, 0.1745], ["In", "2e", 0.6509, 0.25, 0.527], ["In", "2e", 0.8339, 0.25, 0.8859], ["S", "2e", 0.0602, 0.25, 0.8591], ["S", "2e", 0.1347, 0.25, 0.038], ["S", "2e", 0.1647, 0.25, 0.2106], ["S", "2e", 0.2785, 0.25, 0.3875], ["S", "2e", 0.2918, 0.25, 0.7827], ["S", "2e", 0.4215, 0.25, 0.5526], ["S", "2e", 0.4866, 0.25, 0.2903], ["S", "2e", 0.6073, 0.25, 0.8424], ["S", "2e", 0.6206, 0.25, 0.0623], ["S", "2e", 0.7989, 0.25, 0.3491], ["S", "2e", 0.8759, 0.25, 0.5087], ["S", "2e", 0.9633, 0.25, 0.6842]], "relaxed_in": "r²SCAN", "starting_structure": "a calculated one from the Materials Cloud three-dimensional crystals database, as copied in the data set Massive Atomic Diversity"}, "values": {"sites": {"Y1": {"Vzz_1e21_V_per_m2": -4.01, "asymmetry": 0.54}, "Y2": {"Vzz_1e21_V_per_m2": -2.39, "asymmetry": 0.93}, "Y3": {"Vzz_1e21_V_per_m2": -4.15, "asymmetry": 0.75}, "In1": {"Vzz_1e21_V_per_m2": -2.83, "asymmetry": 0.51, "Vzz_axis": "at 51° to its shortest bond (to S)", "isotope": "115In", "quadrupole_coupling_size_MHz": 52.9, "highest_NQR_line_MHz": 8.63}, "In2": {"Vzz_1e21_V_per_m2": 3.2, "asymmetry": 0.79, "Vzz_axis": "at 52° to its shortest bond (to S)", "isotope": "115In", "quadrupole_coupling_size_MHz": 59.7, "highest_NQR_line_MHz": 9.42}, "In3": {"Vzz_1e21_V_per_m2": 3.71, "asymmetry": 0.71, "Vzz_axis": "at 51° to its shortest bond (to S)", "isotope": "115In", "quadrupole_coupling_size_MHz": 69.2, "highest_NQR_line_MHz": 11.0}, "In4": {"Vzz_1e21_V_per_m2": -6.61, "asymmetry": 0.3, "Vzz_axis": "along a (towards a neighbouring S)", "isotope": "115In", "quadrupole_coupling_size_MHz": 123, "highest_NQR_line_MHz": 20.4}, "In5": {"Vzz_1e21_V_per_m2": 3.6, "asymmetry": 0.52, "Vzz_axis": "at 53° to its shortest bond (to S)", "isotope": "115In", "quadrupole_coupling_size_MHz": 67.2, "highest_NQR_line_MHz": 11.0}, "S1": {"Vzz_1e21_V_per_m2": 8.08, "asymmetry": 0.85, "isotope": "33S", "quadrupole_coupling_size_MHz": 13.6, "highest_NQR_line_MHz": 7.55}, "S2": {"Vzz_1e21_V_per_m2": -10.8, "asymmetry": 0.38, "isotope": "33S", "quadrupole_coupling_size_MHz": 18.1, "highest_NQR_line_MHz": 9.28}, "S3": {"Vzz_1e21_V_per_m2": -3.38, "asymmetry": 0.39, "isotope": "33S", "quadrupole_coupling_size_MHz": 5.68, "highest_NQR_line_MHz": 2.91}, "S4": {"Vzz_1e21_V_per_m2": -6.75, "asymmetry": 0.29, "isotope": "33S", "quadrupole_coupling_size_MHz": 11.3, "highest_NQR_line_MHz": 5.74}, "S5": {"Vzz_1e21_V_per_m2": -1.58, "asymmetry": 0.52, "isotope": "33S", "quadrupole_coupling_size_MHz": 2.65, "highest_NQR_line_MHz": 1.38}, "S6": {"Vzz_1e21_V_per_m2": 2.75, "asymmetry": 0.61, "isotope": "33S", "quadrupole_coupling_size_MHz": 4.61, "highest_NQR_line_MHz": 2.44}, "S7": {"Vzz_1e21_V_per_m2": 2.4, "asymmetry": 0.84, "isotope": "33S", "quadrupole_coupling_size_MHz": 4.03, "highest_NQR_line_MHz": 2.24}, "S8": {"Vzz_1e21_V_per_m2": -7.89, "asymmetry": 0.58, "isotope": "33S", "quadrupole_coupling_size_MHz": 13.2, "highest_NQR_line_MHz": 6.99}, "S9": {"Vzz_1e21_V_per_m2": -8.07, "asymmetry": 0.04, "isotope": "33S", "quadrupole_coupling_size_MHz": 13.5, "highest_NQR_line_MHz": 6.77}, "S10": {"Vzz_1e21_V_per_m2": -6.87, "asymmetry": 0.52, "isotope": "33S", "quadrupole_coupling_size_MHz": 11.5, "highest_NQR_line_MHz": 6.03}, "S11": {"Vzz_1e21_V_per_m2": 6.9, "asymmetry": 0.2, "isotope": "33S", "quadrupole_coupling_size_MHz": 11.6, "highest_NQR_line_MHz": 5.83}, "S12": {"Vzz_1e21_V_per_m2": -2.17, "asymmetry": 0.09, "isotope": "33S", "quadrupole_coupling_size_MHz": 3.64, "highest_NQR_line_MHz": 1.82}}}, "ground_state": {"method": "r²SCAN", "program": "dft", "energy_above_hull_meV_per_atom": 11, "magnetic_order": "none"}, "notes_on_the_results": {"notes": ["By Löwdin's projections, In3's p orbital along the axis of Vzz holds 0.50 electrons, and the two across it 0.52 each on average; In4's p orbital along the axis of Vzz holds 0.53 electrons, and the two across it 0.50 each on average; In5's p orbital along the axis of Vzz holds 0.49 electrons, and the two across it 0.51 each on average. These counts move charge from anions to cations, so they compare only between sites with like neighbours, and to about 0.03 electron. In our tests an imbalance of under 0.2 electron followed the gradient poorly.", "Where the asymmetry is near 1, Vzz's sign and axis say little."]}, "run_times": {"this_property": ["r²SCAN single point with electric field gradients (40 atoms, 48 k-points): 23 s on 16 vCPUs (AMD EPYC).", "r²SCAN single point (40 atoms, 48 k-points): 32 s on 16 vCPUs (AMD EPYC).", "Together these used 15 vCPU-minutes."]}}